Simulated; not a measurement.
{"formula": "C12H20AuN3Se", "space_group": "P-1", "property": "Mössbauer parameters", "of": {"nucleus": "197Au"}, "method": {"name": "r²SCAN+rVV10", "program": "dft", "known_error": "Those of linear gold(I) were 11 to 38% too small, and those of square-planar gold(III) up to 1.9 mm/s off, most of all where the measured one is near zero."}, "notes": ["Spin–orbit coupling is left out, which can move the gradients at and beside Au. In our tests it moved some heavy elements' by next to nothing, and Bi's in Bi₂Se₃ by over half.", "The line was fitted to shifts from −1.47 to +2.45 mm/s, so one outside that range may be further off.", "The remaining notes are on the crystal's structure and ground state.", "In a crystal of molecules, the gap in r²SCAN+rVV10 was typically 35 to 45% narrower than by G₀W₀ in our tests."], "caution": "The crystal's structure or ground state is in some doubt; see the notes after the results.", "structure": {"cell": {"a": 7.39, "b": 8.968, "c": 10.801, "alpha": 88.3, "beta": 82.89, "gamma": 83.72}, "sites": [["N", "2i", 0.0653, 0.2424, 0.4466], ["N", "2i", 0.0638, 0.7264, 0.7228], ["N", "2i", 0.3318, 0.5873, 0.2469], ["H", "2i", -0.0234, 0.6917, 0.0391], ["H", "2i", 0.004, 0.7937, 0.3011], ["H", "2i", 0.0965, 0.4151, 0.0781], ["H", "2i", 0.0861, 0.3807, 0.667], ["H", "2i", 0.0337, 0.9773, 0.8601], ["H", "2i", 0.1236, -0.0191, 0.5814], ["H", "2i", 0.1783, 0.2232, 0.0609], ["H", "2i", 0.2206, 0.2286, 0.7301], ["H", "2i", 0.1459, 0.6278, 0.4321], ["H", "2i", 0.1802, 0.9043, 0.971], ["H", "2i", 0.3042, -0.0155, 0.4567], ["H", "2i", 0.269, 0.9206, 0.8122], ["H", "2i", 0.3424, 0.3985, 0.4769], ["H", "2i", 0.2503, 0.5102, 0.8522], ["H", "2i", 0.3478, 0.0086, 0.6119], ["H", "2i", 0.3072, 0.5886, 0.6463], ["H", "2i", 0.2949, 0.627, 0.971], ["H", "2i", 0.439, 0.2312, 0.4017], ["H", "2i", 0.3973, 0.6539, 0.8174], ["H", "2i", 0.4731, 0.2589, 0.5587], ["Au", "2i", 0.2759, 0.0518, 0.2365], ["C", "2i", 0.0589, 0.3054, 0.0562], ["C", "2i", 0.0869, 0.2053, 0.3242], ["C", "2i", 0.1198, 0.2593, 0.6656], ["C", "2i", 0.098, 0.6692, 0.5242], ["C", "2i", 0.1056, 0.7358, 0.8547], ["C", "2i", 0.2026, 0.203, 0.5369], ["C", "2i", 0.1491, 0.8948, 0.8755], ["C", "2i", 0.2467, 0.0333, 0.5464], ["C", "2i", 0.179, 0.6504, 0.6303], ["C", "2i", 0.2722, 0.6248, 0.8733], ["C", "2i", 0.375, 0.278, 0.4907], ["C", "2i", 0.3888, 0.6954, 0.2025], ["Se", "2i", 0.5119, 0.1418, 0.872]], "relaxed_in": "r²SCAN+rVV10", "starting_structure": "a measured one from the Crystallography Open Database"}, "values": {"sites": {"Au": {"isomer_shift_mm_per_s": null, "quadrupole_splitting_mm_per_s": -7.41, "Vzz_1e21_V_per_m2": -69.4, "asymmetry": 0.19, "Vzz_axis": "towards a neighbouring C"}}}, "ground_state": {"method": "r²SCAN+rVV10", "program": "dft", "energy_above_hull_meV_per_atom": 143, "magnetic_order": "none"}, "notes_on_the_results": {"notes": ["The parameters are for atoms at rest. Velocities are for the γ ray of 77.3 keV. The splitting has the sign of eQVzz, for the ground level's tabulated quadrupole moment Q of +547 mb (Stone, IAEA, INDC(NDS)-0833, 2021).", "At Au the isomer shift comes out as +4.15 mm/s.", "By Löwdin's projections in the DFT code, Au's d orbitals hold 9.63 electrons, and dxy + dx²−y² − (dxz + dyz)/2 − dz² is +0.29, with z along the axis of Vzz. These counts move charge from anions to cations, so they compare only between sites with like neighbours, and to about 0.03 electron. A positive imbalance makes Vzz more positive, but uneven p orbitals, which aren't counted, often outweigh it.", "The isomer shift is against a source in Pt, from the density at the nucleus by a straight line that is fitted to the measured shifts of 12 sites. It misses those by nearly a fifth of their range, so the shift isn't given as a value.", "The remaining notes are on the crystal's structure and ground state.", "The crystal's relaxation moved far from the starting structure.", "Its volume ends 8% smaller and its cell's b ends 9% shorter than in the measured structure from which it began. The calculation leaves out thermal and zero-point expansion."]}, "run_times": {"this_property": ["r²SCAN+rVV10 single point with electric field gradients (74 atoms, 60 k-points): 52 s on 4 vCPUs (Intel Xeon).", "r²SCAN+rVV10 single point (74 atoms, 60 k-points): 78 s on 16 vCPUs (Intel Xeon).", "Together these used 24 vCPU-minutes."]}}